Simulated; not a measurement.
{"formula": "K4P2S6·4H2O", "space_group": "P2_1/c", "property": "surface energy and band edges", "of": {"face": "(0 1 1)", "termination": "H, with O at 0.11 Å beneath it as cut"}, "method": {"name": "r²SCAN on a slab, with HSE06 for the band edges that are marked so", "program": "dft", "known_error": "In our tests on ten faces, ionisation energies were on average 0.4 eV off in HSE06 and 0.8 in r²SCAN, and up to 1.1 and 1.7 too low (MgO), and seven faces' affinities 0.3 and 0.4 eV off on average, and up to 0.9 and 1.2; the surface energy is untested."}, "notes": ["The cut breaks 7.0 K–O (2.79 to 2.93 Å), 7.0 K–S (3.34 to 3.83 Å) and 3.5 H–O (0.98 Å) bonds per nm², for the two new faces together.", "The slab is bare and stoichiometric. A learned potential (PET-OMat) chose its cut and starting positions, from which r²SCAN relaxed it, with its middle held. A reconstruction may have been missed.", "The remaining notes are on the crystal's structure and ground state.", "The gap in r²SCAN is typically 20 to 30% too narrow, by our tests."], "caution": "Some of these results are doubtful; see the notes after them.", "structure": {"cell": {"a": 7.919, "b": 11.332, "c": 11.64, "beta": 129.11}, "sites": [["K", "4e", -0.0002, 0.2255, 0.4003], ["K", "4e", 0.4806, 0.6514, 0.5303], ["H", "4e", 0.087, 0.004, 0.9153], ["H", "4e", 0.1351, 0.0128, 0.71], ["H", "4e", 0.2312, 0.0536, 0.0765], ["H", "4e", 0.3289, 0.5132, 0.2129], ["P", "4e", 0.3583, 0.5348, 0.8865], ["O", "4e", 0.2165, 0.0517, 0.9865], ["O", "4e", 0.2669, 0.5359, 0.26], ["S", "4e", 0.1603, 0.6236, 0.9109], ["S", "4e", 0.2108, 0.1105, 0.2563], ["S", "4e", 0.4869, 0.6445, 0.8225]], "relaxed_in": "r²SCAN", "starting_structure": "a calculated one from the Materials Project", "slab": {"atoms": 144, "thickness_A": 21.2, "surface_cell": {"a": 7.92, "b": 14.5, "gamma": 87.7}}}, "values": {"surface_energy_J_per_m2": 0.21, "ionisation_energy_eV": 4.46, "electron_affinity_eV": 1.15, "ionisation_energy_hse06_eV": 4.91, "electron_affinity_hse06_eV": 0.86, "gap_at_face_eV": 3.32, "tensile_surface_stress_averaged_over_directions_N_per_m": 0.2, "outer_atoms_move_out_from_slab_middle_A": {"H": -0.47}}, "ground_state": {"method": "r²SCAN", "program": "dft", "energy_above_hull_meV_per_atom": 7, "magnetic_order": "none"}, "notes_on_the_results": {"notes": ["Relaxing forms new H–O bonds of 0.98 Å in place of severed ones.", "It moves H atoms by up to 2.7 Å, so the values are of a face that has rearranged, and may no longer end as it was cut."]}, "run_times": {"this_property": ["The learned potential PET-OMat, first guess at the structure, which DFT may not use (48 atoms): 12 s on 4 vCPUs (AMD EPYC).", "The learned potential PET-OMat, screening and relaxations of candidate slabs, 4 runs: from 3.3 min (at most 128 atoms, 1 face) to 14 min (at most 128 atoms, 9 faces) on 16 vCPUs (AMD EPYC), summing to 34 min.", "r²SCAN relaxation in a fixed cell, 8 runs (6 k-points, cell with vacuum): from 31 s (48 atoms, 8 steps) to 2.3 min (96 atoms, 16 steps) on 16 vCPUs, summing to 12 min.", "r²SCAN single point, 14 runs: from 9 s (48 atoms, 3×3×3 k-mesh) to 66 s (144 atoms, 6 k-points, cell with vacuum) on 16 vCPUs, summing to 7.1 min.", "r²SCAN single point (48 atoms, 4 k-points, cell with vacuum): 51 s on 4 vCPUs (Intel Xeon).", "r²SCAN single point with band energies, 5 runs: from 6 s (48 atoms, 12 k-points, bands at 1 k-point) to 2.7 min (144 atoms, 6 k-points, bands at 14 k-points, cell with vacuum) on 16 vCPUs, summing to 9.3 min.", "r²SCAN single point with band energies (48 atoms, 8 k-points, bands at 1 k-point): 30 s on 4 vCPUs (Intel Xeon).", "HSE06 single point with band energies (48 atoms, 8 k-points, bands at 2 k-points): 23 s on 32 vCPUs (AMD EPYC).", "HSE06 single point, 4 runs (cell with vacuum): from 30 s (48 atoms, 4 k-points) to 2.4 min (96 atoms, 4 k-points) on 16 vCPUs (AMD EPYC), summing to 6.5 min.", "Together these used 19 vCPU-hours.", "These runs were for 4 cuts of its faces together."]}}